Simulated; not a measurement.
{"material": "amorphous Er₀.₅Ga₀.₅O₀.₉₁N₀.₃₉ on 4H-SiC", "family": "amorphous insulators on GaN and silicon carbide", "design": {"channel": "4H-SiC", "host": "Er", "guest": "Ga", "share": 0.5, "nitrogen": 0.3}, "what": "one periodic stack of amorphous Er₀.₅Ga₀.₅O₀.₉₁N₀.₃₉ and 4H-SiC(0001), with two interfaces", "formula": "Er24Ga24C120H24N22O51Si120", "method": "Quenched from the melt with the learned potential PET-MAD, and partly relaxed in r²SCAN (our DFT code) with the channel's inner planes held. The barriers use this stack's line-up, HSE06 edges for the channel, and dielectric-dependent PBE0 edges for the vibrating glass. The channel is two mirrored halves, whose backs are capped with hydrogen and face each other across a gap.", "check_against_measurements": {"summary": "Barriers for holes were compared with 18 photoemission values from three groups, mostly of simple oxides on GaN. A change of insulator within one group's values was 0.63 eV off, against 1.03 eV for predicting no change, but among the metal oxides alone it was hardly better than predicting no change. Barriers for electrons failed the same check (1.6 eV off, no better than no change), and oxynitrides, the interface's own dipole and the other properties are unchecked.", "properties": {"barrier for holes": {"bar": "missed, with an error in a change of 0.63 eV, where 0.5 was allowed and predicting no change gives 1.03", "least_change_taken_as_resolved": "0.65 eV"}}, "failed": {"barrier for electrons": "an error in a change of 1.63 eV, against a bar of 0.50 and 1.60 for predicting no change"}}, "known_limit": "Against 12 measured cases on GaN and SiC, ten of this method's conduction edges were within about 0.8 eV, as often high as low. MgO's was about 3 eV too low, and that of an oxide of Al and Ti 1.5 eV too high. So a change in the barrier for electrons between insulators was no better than predicting none. Where our DFT code holds a lanthanide's 4f shell in the core, it uses pslibrary's PAW files with an added f projector. That projector was set by agreement with VASP, so a repeat in VASP isn't wholly independent.", "caveats": ["The learned potential treated Er as Y. DFT has Er with its 4f shell in the core, so the edges leave out any 4f levels.", "By our own rule, a cell is partly crystallised if its cations' strongest Bragg peak is over half a perfect crystal's. Glassy ones have 0.15 to 0.4 of it, and some lie between.", "The hybrid's gaps of these glasses can miss those of real films by about 2 eV either way. Silica's is 9.9 eV against a measured 8.9 (Afanas'ev and Stesmans, 2000), and MgO's barriers on GaN are 2.3 eV for holes and 0.1 for electrons, against a measured 1.2 and 2.8 (Supardan and colleagues, 2019)."], "quench_ps": 13.8, "partly_crystallised": false, "strongest_bragg_peak_of_the_cations": 0.219, "barriers_ev": {"electrons": -0.458, "holes": 1.042}, "r2scan_gap_at_one_k_point_ev": 0.022, "largest_force_left_ev_angstrom": 0.097, "structure_from_learned_potential": {"lattice_angstrom": [[9.228, 5.328, 0.0], [-9.228, 5.328, 0.0], [0.0, 0.0, 46.539]], "sites_fractional": [["Si", 0.0041, 0.5042, 0.5889], ["Si", 0.1659, 0.8383, 0.5893], ["Si", 0.9993, 0.002, 0.5863], ["Si", 0.1624, 0.3315, 0.5892], ["Si", 0.3345, 0.6748, 0.5894], ["Si", 0.3333, 0.1709, 0.5882], ["Si", 0.4992, 0.503, 0.5896], ["Si", 0.6655, 0.8367, 0.5894], ["Si", 0.5005, 0.0051, 0.5897], ["Si", 0.6703, 0.3387, 0.5926], ["Si", 0.8336, 0.6684, 0.5887], ["Si", 0.8341, 0.1679, 0.5879], ["C", 0.1678, 0.6734, 0.575], ["C", 0.3334, 0.0035, 0.5757], ["C", 0.1678, 0.1687, 0.5745], ["C", 0.3317, 0.5026, 0.5762], ["C", 0.5013, 0.8401, 0.5753], ["C", 0.5023, 0.3364, 0.5766], ["C", 0.6664, 0.6687, 0.5758], ["C", 0.8329, 0.0016, 0.5743], ["C", 0.6664, 0.1708, 0.5766], ["C", 0.8329, 0.501, 0.5759], ["C", 0.9995, 0.8345, 0.5748], ["C", 0.9997, 0.3351, 0.5748], ["Si", 0.1669, 0.6681, 0.5349], ["Si", 0.3333, 0.0, 0.5349], ["Si", 0.1672, 0.1674, 0.5343], ["Si", 0.3329, 0.5005, 0.5354], ["Si", 0.5002, 0.8348, 0.535], ["Si", 0.501, 0.334, 0.5354], ["Si", 0.6664, 0.6668, 0.5352], ["Si", 0.8328, 0.0001, 0.5344], ["Si", 0.6663, 0.1677, 0.5354], ["Si", 0.8325, 0.4994, 0.5354], ["Si", 0.9999, 0.8327, 0.5345], ["Si", 0.0002, 0.3339, 0.5348], ["C", 0.1667, 0.5, 0.5213], ["C", 0.3333, 0.8333, 0.5213], ["C", 0.1667, 1.0, 0.5213], ["C", 0.3333, 0.3333, 0.5213], ["C", 0.5, 0.6667, 0.5213], ["C", 0.5, 0.1667, 0.5213], ["C", 0.6667, 0.5, 0.5213], ["C", 0.8333, 0.8333, 0.5213], ["C", 0.6667, 1.0, 0.5213], ["C", 0.8333, 0.3333, 0.5213], ["C", 0.0, 0.6667, 0.5213], ["C", 0.0, 0.1667, 0.5213], ["Si", 0.1667, 0.5, 0.4806], ["Si", 0.3333, 0.8333, 0.4806], ["Si", 0.1667, 1.0, 0.4806], ["Si", 0.3333, 0.3333, 0.4806], ["Si", 0.5, 0.6667, 0.4806], ["Si", 0.5, 0.1667, 0.4806], ["Si", 0.6667, 0.5, 0.4806], ["Si", 0.8333, 0.8333, 0.4806], ["Si", 0.6667, 1.0, 0.4806], ["Si", 0.8333, 0.3333, 0.4806], ["Si", 0.0, 0.6667, 0.4806], ["Si", 0.0, 0.1667, 0.4806], ["C", 0.1667, 0.6667, 0.4671], ["C", 0.3333, 0.0, 0.4671], ["C", 0.1667, 0.1667, 0.4671], ["C", 0.3333, 0.5, 0.4671], ["C", 0.5, 0.8333, 0.4671], ["C", 0.5, 0.3333, 0.4671], ["C", 0.6667, 0.6667, 0.4671], ["C", 0.8333, 0.0, 0.4671], ["C", 0.6667, 0.1667, 0.4671], ["C", 0.8333, 0.5, 0.4671], ["C", 0.0, 0.8333, 0.4671], ["C", 0.0, 0.3333, 0.4671], ["Si", 0.1667, 0.6667, 0.4265], ["Si", 0.3333, 0.0, 0.4265], ["Si", 0.1667, 0.1667, 0.4265], ["Si", 0.3333, 0.5, 0.4265], ["Si", 0.5, 0.8333, 0.4265], ["Si", 0.5, 0.3333, 0.4265], ["Si", 0.6667, 0.6667, 0.4265], ["Si", 0.8333, 0.0, 0.4265], ["Si", 0.6667, 0.1667, 0.4265], ["Si", 0.8333, 0.5, 0.4265], ["Si", 0.0, 0.8333, 0.4265], ["Si", 0.0, 0.3333, 0.4265], ["C", 1.0, 0.5, 0.4131], ["C", 0.1667, 0.8333, 0.4131], ["C", 0.0, 0.0, 0.4131], ["C", 0.1667, 0.3333, 0.4131], ["C", 0.3333, 0.6667, 0.4131], ["C", 0.3333, 0.1667, 0.4131], ["C", 0.5, 0.5, 0.4131], ["C", 0.6667, 0.8333, 0.4131], ["C", 0.5, 1.0, 0.4131], ["C", 0.6667, 0.3333, 0.4131], ["C", 0.8333, 0.6667, 0.4131], ["C", 0.8333, 0.1667, 0.4131], ["Si", 1.0, 0.5, 0.3724], ["Si", 0.1667, 0.8333, 0.3724], ["Si", 0.0, 0.0, 0.3724], ["Si", 0.1667, 0.3333, 0.3724], ["Si", 0.3333, 0.6667, 0.3724], ["Si", 0.3333, 0.1667, 0.3724], ["Si", 0.5, 0.5, 0.3724], ["Si", 0.6667, 0.8333, 0.3724], ["Si", 0.5, 1.0, 0.3724], ["Si", 0.6667, 0.3333, 0.3724], ["Si", 0.8333, 0.6667, 0.3724], ["Si", 0.8333, 0.1667, 0.3724], ["C", 0.1667, 0.6667, 0.3589], ["C", 0.3333, 0.0, 0.3589], ["C", 0.1667, 0.1667, 0.3589], ["C", 0.3333, 0.5, 0.3589], ["C", 0.5, 0.8333, 0.3589], ["C", 0.5, 0.3333, 0.3589], ["C", 0.6667, 0.6667, 0.3589], ["C", 0.8333, 0.0, 0.3589], ["C", 0.6667, 0.1667, 0.3589], ["C", 0.8333, 0.5, 0.3589], ["C", 0.0, 0.8333, 0.3589], ["C", 0.0, 0.3333, 0.3589], ["H", 0.1667, 0.6667, 0.3359], ["H", 0.3333, 0.0, 0.3359], ["H", 0.1667, 0.1667, 0.3359], ["H", 0.3333, 0.5, 0.3359], ["H", 0.5, 0.8333, 0.3359], ["H", 0.5, 0.3333, 0.3359], ["H", 0.6667, 0.6667, 0.3359], ["H", 0.8333, 0.0, 0.3359], ["H", 0.6667, 0.1667, 0.3359], ["H", 0.8333, 0.5, 0.3359], ["H", 0.0, 0.8333, 0.3359], ["H", 0.0, 0.3333, 0.3359], ["Si", 0.9998, 0.5019, 0.0004], ["Si", 0.1669, 0.8395, 0.9997], ["Si", 0.0024, 0.005, 0.9996], ["Si", 0.1638, 0.3354, 0.9986], ["Si", 0.3286, 0.6668, 0.9981], ["Si", 0.3334, 0.1691, 0.999], ["Si", 0.4986, 0.5, 0.9967], ["Si", 0.6702, 0.8367, 0.0007], ["Si", 0.4966, 0.9963, 0.0005], ["Si", 0.6644, 0.3306, 0.9985], ["Si", 0.8361, 0.6707, 0.999], ["Si", 0.8355, 0.1694, 0.0034], ["C", 0.1657, 0.6699, 0.0133], ["C", 0.3337, 0.0031, 0.0137], ["C", 0.1682, 0.171, 0.0132], ["C", 0.3321, 0.5014, 0.0122], ["C", 0.499, 0.8302, 0.0135], ["C", 0.5004, 0.3351, 0.0126], ["C", 0.6669, 0.6676, 0.0124], ["C", 0.8344, 0.0014, 0.0148], ["C", 0.6651, 0.1663, 0.0141], ["C", 0.8314, 0.5002, 0.0127], ["C", 0.9998, 0.8364, 0.0137], ["C", 0.001, 0.3369, 0.0145], ["Si", 0.1668, 0.6673, 0.0537], ["Si", 0.3333, 0.0008, 0.0539], ["Si", 0.1674, 0.1678, 0.0536], ["Si", 0.3334, 0.5002, 0.053], ["Si", 0.4995, 0.832, 0.0538], ["Si", 0.5, 0.3338, 0.0532], ["Si", 0.6663, 0.6664, 0.0533], ["Si", 0.8334, 0.9996, 0.0546], ["Si", 0.6658, 0.1669, 0.0542], ["Si", 0.8326, 0.5, 0.0535], ["Si", 0.9999, 0.8337, 0.0538], ["Si", 0.001, 0.3344, 0.0545], ["C", 0.1667, 0.5, 0.0675], ["C", 0.3333, 0.8333, 0.0675], ["C", 0.1667, 1.0, 0.0675], ["C", 0.3333, 0.3333, 0.0675], ["C", 0.5, 0.6667, 0.0675], ["C", 0.5, 0.1667, 0.0675], ["C", 0.6667, 0.5, 0.0675], ["C", 0.8333, 0.8333, 0.0675], ["C", 0.6667, 1.0, 0.0675], ["C", 0.8333, 0.3333, 0.0675], ["C", 0.0, 0.6667, 0.0675], ["C", 0.0, 0.1667, 0.0675], ["Si", 0.1667, 0.5, 0.1082], ["Si", 0.3333, 0.8333, 0.1082], ["Si", 0.1667, 1.0, 0.1082], ["Si", 0.3333, 0.3333, 0.1082], ["Si", 0.5, 0.6667, 0.1082], ["Si", 0.5, 0.1667, 0.1082], ["Si", 0.6667, 0.5, 0.1082], ["Si", 0.8333, 0.8333, 0.1082], ["Si", 0.6667, 1.0, 0.1082], ["Si", 0.8333, 0.3333, 0.1082], ["Si", 0.0, 0.6667, 0.1082], ["Si", 0.0, 0.1667, 0.1082], ["C", 0.1667, 0.6667, 0.1218], ["C", 0.3333, 0.0, 0.1218], ["C", 0.1667, 0.1667, 0.1218], ["C", 0.3333, 0.5, 0.1218], ["C", 0.5, 0.8333, 0.1218], ["C", 0.5, 0.3333, 0.1218], ["C", 0.6667, 0.6667, 0.1218], ["C", 0.8333, 0.0, 0.1218], ["C", 0.6667, 0.1667, 0.1218], ["C", 0.8333, 0.5, 0.1218], ["C", 0.0, 0.8333, 0.1218], ["C", 0.0, 0.3333, 0.1218], ["Si", 0.1667, 0.6667, 0.1623], ["Si", 0.3333, 0.0, 0.1623], ["Si", 0.1667, 0.1667, 0.1623], ["Si", 0.3333, 0.5, 0.1623], ["Si", 0.5, 0.8333, 0.1623], ["Si", 0.5, 0.3333, 0.1623], ["Si", 0.6667, 0.6667, 0.1623], ["Si", 0.8333, 0.0, 0.1623], ["Si", 0.6667, 0.1667, 0.1623], ["Si", 0.8333, 0.5, 0.1623], ["Si", 0.0, 0.8333, 0.1623], ["Si", 0.0, 0.3333, 0.1623], ["C", 1.0, 0.5, 0.1757], ["C", 0.1667, 0.8333, 0.1757], ["C", 0.0, 0.0, 0.1757], ["C", 0.1667, 0.3333, 0.1757], ["C", 0.3333, 0.6667, 0.1757], ["C", 0.3333, 0.1667, 0.1757], ["C", 0.5, 0.5, 0.1757], ["C", 0.6667, 0.8333, 0.1757], ["C", 0.5, 1.0, 0.1757], ["C", 0.6667, 0.3333, 0.1757], ["C", 0.8333, 0.6667, 0.1757], ["C", 0.8333, 0.1667, 0.1757], ["Si", 1.0, 0.5, 0.2164], ["Si", 0.1667, 0.8333, 0.2164], ["Si", 0.0, 0.0, 0.2164], ["Si", 0.1667, 0.3333, 0.2164], ["Si", 0.3333, 0.6667, 0.2164], ["Si", 0.3333, 0.1667, 0.2164], ["Si", 0.5, 0.5, 0.2164], ["Si", 0.6667, 0.8333, 0.2164], ["Si", 0.5, 1.0, 0.2164], ["Si", 0.6667, 0.3333, 0.2164], ["Si", 0.8333, 0.6667, 0.2164], ["Si", 0.8333, 0.1667, 0.2164], ["C", 0.1667, 0.6667, 0.23], ["C", 0.3333, 0.0, 0.23], ["C", 0.1667, 0.1667, 0.23], ["C", 0.3333, 0.5, 0.23], ["C", 0.5, 0.8333, 0.23], ["C", 0.5, 0.3333, 0.23], ["C", 0.6667, 0.6667, 0.23], ["C", 0.8333, 0.0, 0.23], ["C", 0.6667, 0.1667, 0.23], ["C", 0.8333, 0.5, 0.23], ["C", 0.0, 0.8333, 0.23], ["C", 0.0, 0.3333, 0.23], ["H", 0.1667, 0.6667, 0.2529], ["H", 0.3333, 0.0, 0.2529], ["H", 0.1667, 0.1667, 0.2529], ["H", 0.3333, 0.5, 0.2529], ["H", 0.5, 0.8333, 0.2529], ["H", 0.5, 0.3333, 0.2529], ["H", 0.6667, 0.6667, 0.2529], ["H", 0.8333, 0.0, 0.2529], ["H", 0.6667, 0.1667, 0.2529], ["H", 0.8333, 0.5, 0.2529], ["H", 0.0, 0.8333, 0.2529], ["H", 0.0, 0.3333, 0.2529], ["O", 0.3844, 0.8359, 0.8396], ["N", 0.0132, 0.51, 0.6248], ["Ga", 0.2379, 0.0278, 0.8742], ["O", 0.994, 0.9104, 0.7921], ["N", 0.7472, 0.104, 0.8495], ["Ga", 0.2332, 0.493, 0.8821], ["Er", 0.8674, 0.4466, 0.7953], ["O", 0.8701, 0.0102, 0.8995], ["N", 0.3134, 0.8214, 0.6837], ["O", 0.0749, 0.0428, 0.6766], ["Ga", 0.2681, 0.3048, 0.8363], ["N", 0.6695, 0.3385, 0.631], ["O", 0.9001, 0.406, 0.8426], ["O", 0.5035, 0.3179, 0.9101], ["Er", 0.7594, 0.7978, 0.7846], ["Ga", 0.1111, 0.8643, 0.814], ["Er", 0.0834, 0.2354, 0.7025], ["Er", 0.6985, 0.0123, 0.7263], ["O", 0.839, 0.1681, 0.9682], ["O", 0.3295, 0.1656, 0.6246], ["N", 0.3435, 0.6911, 0.6253], ["O", 0.0021, 0.013, 0.9655], ["N", 0.4205, 0.1583, 0.6834], ["O", 0.6863, 0.5246, 0.8644], ["O", 0.0941, 0.3242, 0.9023], ["N", 0.6591, 0.456, 0.7057], ["Er", 0.5025, 0.6838, 0.9364], ["N", 0.7228, 0.9846, 0.7757], ["Ga", 0.9392, 0.2436, 0.836], ["N", 0.8475, 0.1551, 0.6886], ["Ga", 0.6015, 0.7253, 0.6914], ["N", 0.612, 0.2159, 0.8053], ["Ga", 0.0056, 0.6635, 0.6418], ["O", 0.8393, 0.5406, 0.7565], ["Er", 0.8512, 0.4349, 0.7187], ["O", 0.005, 0.0044, 0.6214], ["Ga", 0.1556, 0.6376, 0.6935], ["O", 0.662, 0.3208, 0.9632], ["O", 0.4623, 0.5446, 0.6825], ["Ga", 0.3568, 0.9886, 0.7046], ["O", 0.1682, 0.1004, 0.9028], ["Er", 0.1698, 0.0857, 0.7638], ["O", 0.5398, 0.8356, 0.8904], ["Ga", 0.5502, 0.3238, 0.8715], ["Er", 0.696, 0.5044, 0.9329], ["Er", 0.9124, 0.8686, 0.9304], ["N", 0.3271, 0.4976, 0.846], ["Ga", 0.7011, 0.5828, 0.7382], ["N", 0.775, 0.7821, 0.6763], ["O", 0.8431, 0.6682, 0.6242], ["Ga", 0.674, 0.0215, 0.9521], ["O", 0.3565, 0.6979, 0.7805], ["O", 0.981, 0.3186, 0.7967], ["Ga", 0.6925, 0.2477, 0.8486], ["Ga", 0.8871, 0.1646, 0.7722], ["O", 0.6502, 0.7821, 0.8269], ["O", 0.8831, 0.4753, 0.9119], ["O", 0.3175, 0.6677, 0.9629], ["Er", 0.8787, 0.3292, 0.6523], ["O", 0.6728, 0.8463, 0.6235], ["O", 0.6993, 0.122, 0.9173], ["O", 0.4874, 0.0143, 0.6264], ["Ga", 0.4344, 0.3803, 0.7666], ["Er", 0.9706, 0.8272, 0.7023], ["Ga", 0.4585, 0.3104, 0.7106], ["Er", 0.5755, 0.6488, 0.867], ["Ga", 0.3351, 0.8374, 0.6438], ["O", 0.8347, 0.161, 0.6229], ["N", 0.4978, 0.4999, 0.9603], ["N", 0.5644, 0.5762, 0.7649], ["O", 0.3162, 0.2692, 0.7969], ["O", 0.4809, 0.9997, 0.739], ["N", 0.0696, 0.1862, 0.8446], ["Ga", 0.0437, 0.1456, 0.8835], ["Er", 0.8392, 0.991, 0.652], ["O", 0.1679, 0.8495, 0.9652], ["N", 0.4984, 0.9864, 0.9644], ["O", 0.5375, 0.7851, 0.7206], ["N", 0.3646, 0.2018, 0.8511], ["O", 0.3887, 0.5175, 0.9042], ["Ga", 0.7104, 0.016, 0.886], ["Er", 0.2585, 0.8156, 0.7607], ["O", 0.1888, 0.9412, 0.7295], ["O", 0.1025, 0.8649, 0.8532], ["O", 0.3357, 0.1723, 0.9637], ["N", 0.2862, 0.984, 0.7933], ["Er", 0.249, 0.6271, 0.8212], ["N", 0.9677, 0.6167, 0.6827], ["Ga", 0.1597, 0.0212, 0.643], ["O", 0.6851, 0.8564, 0.9643], ["Er", 0.9538, 0.6172, 0.8739], ["O", 0.1544, 0.315, 0.6238], ["O", 0.3564, 0.9771, 0.8951], ["O", 0.8275, 0.7854, 0.7378], ["Er", 0.3697, 0.5844, 0.7401], ["O", 0.0134, 0.7665, 0.9089], ["Er", 0.1238, 0.6841, 0.9357], ["Ga", 0.5809, 0.1618, 0.7651], ["Ga", 0.3586, 0.8196, 0.8791], ["O", 0.7779, 0.2464, 0.7503], ["O", 0.1613, 0.6089, 0.7332], ["Er", 0.2965, 0.3176, 0.9334], ["O", 0.4801, 0.2459, 0.7506], ["N", 0.3062, 0.333, 0.7316], ["O", 0.4976, 0.5009, 0.6248], ["O", 0.1487, 0.334, 0.9637], ["Er", 0.9308, 0.3226, 0.933], ["Er", 0.6683, 0.5446, 0.6573], ["Er", 0.3046, 0.5008, 0.6477], ["O", 0.9993, 0.14, 0.7451], ["Er", 0.4659, 0.1204, 0.934], ["O", 0.0014, 0.4984, 0.9653], ["Er", 0.5913, 0.9439, 0.8166], ["Ga", 0.4102, 0.1521, 0.8142], ["N", 0.1646, 0.8496, 0.6283], ["Ga", 0.4986, 0.1839, 0.6461], ["O", 0.8419, 0.6766, 0.9639], ["O", 0.067, 0.6671, 0.8049], ["O", 0.693, 0.6967, 0.9123], ["O", 0.1311, 0.4499, 0.683], ["N", 0.1877, 0.6417, 0.8863]]}, "structure_after_r2scan": {"lattice_angstrom": [[9.228, 5.328, 0.0], [-9.228, 5.328, 0.0], [0.0, 0.0, 46.539]], "sites_fractional": [["Si", 0.0047, 0.5014, 0.5889], ["Si", 0.1654, 0.8365, 0.5894], ["Si", 0.999, 0.0, 0.587], ["Si", 0.1633, 0.3294, 0.5893], ["Si", 0.3331, 0.6693, 0.5891], ["Si", 0.3329, 0.1684, 0.5882], ["Si", 0.5, 0.5004, 0.5896], ["Si", 0.6658, 0.8344, 0.5898], ["Si", 0.5001, 0.0023, 0.5896], ["Si", 0.6704, 0.3353, 0.5928], ["Si", 0.8338, 0.6662, 0.5891], ["Si", 0.8342, 0.1648, 0.5884], ["C", 0.1675, 0.6713, 0.5751], ["C", 0.3333, 0.0013, 0.5758], ["C", 0.1671, 0.1663, 0.5748], ["C", 0.3323, 0.4998, 0.5762], ["C", 0.5006, 0.8367, 0.5757], ["C", 0.5024, 0.3339, 0.5768], ["C", 0.6668, 0.6668, 0.5762], ["C", 0.8327, 0.9992, 0.5747], ["C", 0.6669, 0.168, 0.5769], ["C", 0.8331, 0.4993, 0.5762], ["C", 0.999, 0.8326, 0.5753], ["C", 0.9998, 0.3326, 0.5752], ["Si", 0.1668, 0.6678, 0.5348], ["Si", 0.3331, 0.9996, 0.5349], ["Si", 0.167, 0.167, 0.5345], ["Si", 0.333, 0.4999, 0.5353], ["Si", 0.5, 0.8341, 0.535], ["Si", 0.501, 0.3335, 0.5355], ["Si", 0.6668, 0.6667, 0.5353], ["Si", 0.833, 0.9997, 0.5346], ["Si", 0.6664, 0.1672, 0.5355], ["Si", 0.8327, 0.499, 0.5353], ["Si", 0.9998, 0.8326, 0.5347], ["Si", 0.0, 0.3332, 0.5349], ["C", 0.1667, 0.5, 0.5213], ["C", 0.3333, 0.8333, 0.5213], ["C", 0.1667, 1.0, 0.5213], ["C", 0.3333, 0.3333, 0.5213], ["C", 0.5, 0.6667, 0.5213], ["C", 0.5, 0.1667, 0.5213], ["C", 0.6667, 0.5, 0.5213], ["C", 0.8333, 0.8333, 0.5213], ["C", 0.6667, 1.0, 0.5213], ["C", 0.8333, 0.3333, 0.5213], ["C", 0.0, 0.6667, 0.5213], ["C", 0.0, 0.1667, 0.5213], ["Si", 0.1667, 0.5, 0.4806], ["Si", 0.3333, 0.8333, 0.4806], ["Si", 0.1667, 1.0, 0.4806], ["Si", 0.3333, 0.3333, 0.4806], ["Si", 0.5, 0.6667, 0.4806], ["Si", 0.5, 0.1667, 0.4806], ["Si", 0.6667, 0.5, 0.4806], ["Si", 0.8333, 0.8333, 0.4806], ["Si", 0.6667, 1.0, 0.4806], ["Si", 0.8333, 0.3333, 0.4806], ["Si", 0.0, 0.6667, 0.4806], ["Si", 0.0, 0.1667, 0.4806], ["C", 0.1667, 0.6667, 0.4671], ["C", 0.3333, 0.0, 0.4671], ["C", 0.1667, 0.1667, 0.4671], ["C", 0.3333, 0.5, 0.4671], ["C", 0.5, 0.8333, 0.4671], ["C", 0.5, 0.3333, 0.4671], ["C", 0.6667, 0.6667, 0.4671], ["C", 0.8333, 0.0, 0.4671], ["C", 0.6667, 0.1667, 0.4671], ["C", 0.8333, 0.5, 0.4671], ["C", 0.0, 0.8333, 0.4671], ["C", 0.0, 0.3333, 0.4671], ["Si", 0.1667, 0.6667, 0.4265], ["Si", 0.3333, 0.0, 0.4265], ["Si", 0.1667, 0.1667, 0.4265], ["Si", 0.3333, 0.5, 0.4265], ["Si", 0.5, 0.8333, 0.4265], ["Si", 0.5, 0.3333, 0.4265], ["Si", 0.6667, 0.6667, 0.4265], ["Si", 0.8333, 0.0, 0.4265], ["Si", 0.6667, 0.1667, 0.4265], ["Si", 0.8333, 0.5, 0.4265], ["Si", 0.0, 0.8333, 0.4265], ["Si", 0.0, 0.3333, 0.4265], ["C", 1.0, 0.5, 0.4131], ["C", 0.1667, 0.8333, 0.4131], ["C", 0.0, 0.0, 0.4131], ["C", 0.1667, 0.3333, 0.4131], ["C", 0.3333, 0.6667, 0.4131], ["C", 0.3333, 0.1667, 0.4131], ["C", 0.5, 0.5, 0.4131], ["C", 0.6667, 0.8333, 0.4131], ["C", 0.5, 1.0, 0.4131], ["C", 0.6667, 0.3333, 0.4131], ["C", 0.8333, 0.6667, 0.4131], ["C", 0.8333, 0.1667, 0.4131], ["Si", 1.0, 0.5, 0.3724], ["Si", 0.1667, 0.8333, 0.3724], ["Si", 0.0, 0.0, 0.3724], ["Si", 0.1667, 0.3333, 0.3724], ["Si", 0.3333, 0.6667, 0.3724], ["Si", 0.3333, 0.1667, 0.3724], ["Si", 0.5, 0.5, 0.3724], ["Si", 0.6667, 0.8333, 0.3724], ["Si", 0.5, 1.0, 0.3724], ["Si", 0.6667, 0.3333, 0.3724], ["Si", 0.8333, 0.6667, 0.3724], ["Si", 0.8333, 0.1667, 0.3724], ["C", 0.1667, 0.6667, 0.3589], ["C", 0.3333, 0.0, 0.3589], ["C", 0.1667, 0.1667, 0.3589], ["C", 0.3333, 0.5, 0.3589], ["C", 0.5, 0.8333, 0.3589], ["C", 0.5, 0.3333, 0.3589], ["C", 0.6667, 0.6667, 0.3589], ["C", 0.8333, 0.0, 0.3589], ["C", 0.6667, 0.1667, 0.3589], ["C", 0.8333, 0.5, 0.3589], ["C", 0.0, 0.8333, 0.3589], ["C", 0.0, 0.3333, 0.3589], ["H", 0.1667, 0.6667, 0.3359], ["H", 0.3333, 0.0, 0.3359], ["H", 0.1667, 0.1667, 0.3359], ["H", 0.3333, 0.5, 0.3359], ["H", 0.5, 0.8333, 0.3359], ["H", 0.5, 0.3333, 0.3359], ["H", 0.6667, 0.6667, 0.3359], ["H", 0.8333, 0.0, 0.3359], ["H", 0.6667, 0.1667, 0.3359], ["H", 0.8333, 0.5, 0.3359], ["H", 0.0, 0.8333, 0.3359], ["H", 0.0, 0.3333, 0.3359], ["Si", 0.0002, 0.4992, 0.9996], ["Si", 0.1671, 0.8368, 0.9989], ["Si", 0.0015, 0.0015, 0.9989], ["Si", 0.1642, 0.3328, 0.9982], ["Si", 0.3308, 0.6661, 0.9975], ["Si", 0.3329, 0.1667, 0.9987], ["Si", 0.4998, 0.4984, 0.9963], ["Si", 0.6701, 0.835, 0.0002], ["Si", 0.4977, 0.9963, 0.0001], ["Si", 0.6648, 0.3292, 0.9981], ["Si", 0.8356, 0.6676, 0.9985], ["Si", 0.8358, 0.1679, 0.0028], ["C", 0.1657, 0.6668, 0.0128], ["C", 0.3326, 0.0002, 0.0134], ["C", 0.1669, 0.1673, 0.0129], ["C", 0.3314, 0.4987, 0.0121], ["C", 0.4988, 0.8282, 0.0133], ["C", 0.4994, 0.3317, 0.0126], ["C", 0.6661, 0.6652, 0.0121], ["C", 0.8337, 0.9992, 0.0143], ["C", 0.6653, 0.1647, 0.014], ["C", 0.8313, 0.4977, 0.0123], ["C", 0.999, 0.8327, 0.0133], ["C", 0.0009, 0.3345, 0.0141], ["Si", 0.1671, 0.6672, 0.0534], ["Si", 0.3333, 0.0006, 0.0537], ["Si", 0.1673, 0.1673, 0.0534], ["Si", 0.3338, 0.5002, 0.053], ["Si", 0.4998, 0.8323, 0.0537], ["Si", 0.5003, 0.3338, 0.0532], ["Si", 0.6666, 0.6665, 0.0532], ["Si", 0.8337, 0.9996, 0.0543], ["Si", 0.6663, 0.167, 0.0541], ["Si", 0.8331, 0.4998, 0.0533], ["Si", 0.0002, 0.8336, 0.0536], ["Si", 0.0011, 0.3343, 0.0542], ["C", 0.1667, 0.5, 0.0675], ["C", 0.3333, 0.8333, 0.0675], ["C", 0.1667, 1.0, 0.0675], ["C", 0.3333, 0.3333, 0.0675], ["C", 0.5, 0.6667, 0.0675], ["C", 0.5, 0.1667, 0.0675], ["C", 0.6667, 0.5, 0.0675], ["C", 0.8333, 0.8333, 0.0675], ["C", 0.6667, 1.0, 0.0675], ["C", 0.8333, 0.3333, 0.0675], ["C", 0.0, 0.6667, 0.0675], ["C", 0.0, 0.1667, 0.0675], ["Si", 0.1667, 0.5, 0.1082], ["Si", 0.3333, 0.8333, 0.1082], ["Si", 0.1667, 1.0, 0.1082], ["Si", 0.3333, 0.3333, 0.1082], ["Si", 0.5, 0.6667, 0.1082], ["Si", 0.5, 0.1667, 0.1082], ["Si", 0.6667, 0.5, 0.1082], ["Si", 0.8333, 0.8333, 0.1082], ["Si", 0.6667, 1.0, 0.1082], ["Si", 0.8333, 0.3333, 0.1082], ["Si", 0.0, 0.6667, 0.1082], ["Si", 0.0, 0.1667, 0.1082], ["C", 0.1667, 0.6667, 0.1218], ["C", 0.3333, 0.0, 0.1218], ["C", 0.1667, 0.1667, 0.1218], ["C", 0.3333, 0.5, 0.1218], ["C", 0.5, 0.8333, 0.1218], ["C", 0.5, 0.3333, 0.1218], ["C", 0.6667, 0.6667, 0.1218], ["C", 0.8333, 0.0, 0.1218], ["C", 0.6667, 0.1667, 0.1218], ["C", 0.8333, 0.5, 0.1218], ["C", 0.0, 0.8333, 0.1218], ["C", 0.0, 0.3333, 0.1218], ["Si", 0.1667, 0.6667, 0.1623], ["Si", 0.3333, 0.0, 0.1623], ["Si", 0.1667, 0.1667, 0.1623], ["Si", 0.3333, 0.5, 0.1623], ["Si", 0.5, 0.8333, 0.1623], ["Si", 0.5, 0.3333, 0.1623], ["Si", 0.6667, 0.6667, 0.1623], ["Si", 0.8333, 0.0, 0.1623], ["Si", 0.6667, 0.1667, 0.1623], ["Si", 0.8333, 0.5, 0.1623], ["Si", 0.0, 0.8333, 0.1623], ["Si", 0.0, 0.3333, 0.1623], ["C", 1.0, 0.5, 0.1757], ["C", 0.1667, 0.8333, 0.1757], ["C", 0.0, 0.0, 0.1757], ["C", 0.1667, 0.3333, 0.1757], ["C", 0.3333, 0.6667, 0.1757], ["C", 0.3333, 0.1667, 0.1757], ["C", 0.5, 0.5, 0.1757], ["C", 0.6667, 0.8333, 0.1757], ["C", 0.5, 1.0, 0.1757], ["C", 0.6667, 0.3333, 0.1757], ["C", 0.8333, 0.6667, 0.1757], ["C", 0.8333, 0.1667, 0.1757], ["Si", 1.0, 0.5, 0.2164], ["Si", 0.1667, 0.8333, 0.2164], ["Si", 0.0, 0.0, 0.2164], ["Si", 0.1667, 0.3333, 0.2164], ["Si", 0.3333, 0.6667, 0.2164], ["Si", 0.3333, 0.1667, 0.2164], ["Si", 0.5, 0.5, 0.2164], ["Si", 0.6667, 0.8333, 0.2164], ["Si", 0.5, 1.0, 0.2164], ["Si", 0.6667, 0.3333, 0.2164], ["Si", 0.8333, 0.6667, 0.2164], ["Si", 0.8333, 0.1667, 0.2164], ["C", 0.1667, 0.6667, 0.23], ["C", 0.3333, 0.0, 0.23], ["C", 0.1667, 0.1667, 0.23], ["C", 0.3333, 0.5, 0.23], ["C", 0.5, 0.8333, 0.23], ["C", 0.5, 0.3333, 0.23], ["C", 0.6667, 0.6667, 0.23], ["C", 0.8333, 0.0, 0.23], ["C", 0.6667, 0.1667, 0.23], ["C", 0.8333, 0.5, 0.23], ["C", 0.0, 0.8333, 0.23], ["C", 0.0, 0.3333, 0.23], ["H", 0.1667, 0.6667, 0.2529], ["H", 0.3333, 0.0, 0.2529], ["H", 0.1667, 0.1667, 0.2529], ["H", 0.3333, 0.5, 0.2529], ["H", 0.5, 0.8333, 0.2529], ["H", 0.5, 0.3333, 0.2529], ["H", 0.6667, 0.6667, 0.2529], ["H", 0.8333, 0.0, 0.2529], ["H", 0.6667, 0.1667, 0.2529], ["H", 0.8333, 0.5, 0.2529], ["H", 0.0, 0.8333, 0.2529], ["H", 0.0, 0.3333, 0.2529], ["O", 0.3891, 0.8264, 0.8404], ["N", 0.0149, 0.5078, 0.6252], ["Ga", 0.2355, 0.0171, 0.8747], ["O", 0.9896, 0.8928, 0.7924], ["N", 0.7376, 0.0817, 0.8495], ["Ga", 0.2295, 0.4816, 0.8822], ["Er", 0.8576, 0.4289, 0.7988], ["O", 0.8683, 0.9961, 0.9], ["N", 0.3141, 0.8141, 0.6833], ["O", 0.0725, 0.0346, 0.6777], ["Ga", 0.2624, 0.2915, 0.8363], ["N", 0.673, 0.3354, 0.6314], ["O", 0.8855, 0.3813, 0.8448], ["O", 0.5033, 0.3098, 0.9102], ["Er", 0.7569, 0.7822, 0.7849], ["Ga", 0.1047, 0.8434, 0.8147], ["Er", 0.0833, 0.2247, 0.7037], ["Er", 0.6904, 0.9983, 0.7256], ["O", 0.8375, 0.1652, 0.9675], ["O", 0.3288, 0.1619, 0.6247], ["N", 0.3333, 0.6789, 0.6256], ["O", 0.9964, 0.0011, 0.9648], ["N", 0.4151, 0.1523, 0.6825], ["O", 0.6809, 0.5113, 0.8635], ["O", 0.0904, 0.3142, 0.9032], ["N", 0.6607, 0.4429, 0.7063], ["Er", 0.503, 0.6744, 0.9358], ["N", 0.7162, 0.963, 0.7747], ["Ga", 0.9305, 0.2249, 0.8367], ["N", 0.8469, 0.1485, 0.6889], ["Ga", 0.6047, 0.7069, 0.6936], ["N", 0.6053, 0.2004, 0.8049], ["Ga", 0.0052, 0.6598, 0.6428], ["O", 0.8365, 0.5112, 0.7579], ["Er", 0.8457, 0.4169, 0.7189], ["O", 0.0035, 0.0009, 0.6223], ["Ga", 0.1586, 0.6277, 0.694], ["O", 0.6594, 0.317, 0.9629], ["O", 0.4694, 0.5284, 0.6815], ["Ga", 0.3499, 0.9816, 0.7033], ["O", 0.1729, 0.0962, 0.9034], ["Er", 0.1607, 0.0623, 0.765], ["O", 0.5368, 0.8205, 0.8918], ["Ga", 0.5452, 0.3115, 0.8713], ["Er", 0.6952, 0.4944, 0.9323], ["Er", 0.906, 0.8537, 0.9304], ["N", 0.3212, 0.4866, 0.8455], ["Ga", 0.7024, 0.5622, 0.7403], ["N", 0.777, 0.7747, 0.6768], ["O", 0.8417, 0.6618, 0.6249], ["Ga", 0.6729, 0.0169, 0.9514], ["O", 0.3526, 0.6885, 0.782], ["O", 0.9592, 0.2953, 0.7972], ["Ga", 0.6824, 0.2252, 0.8493], ["Ga", 0.8792, 0.1453, 0.7716], ["O", 0.6507, 0.7679, 0.8273], ["O", 0.8799, 0.4673, 0.9115], ["O", 0.3241, 0.6656, 0.9622], ["Er", 0.8874, 0.3217, 0.653], ["O", 0.6699, 0.8437, 0.6242], ["O", 0.701, 0.1162, 0.9167], ["O", 0.486, 0.0083, 0.6263], ["Ga", 0.4253, 0.3622, 0.7665], ["Er", 0.9674, 0.8143, 0.7029], ["Ga", 0.4555, 0.3052, 0.7101], ["Er", 0.5723, 0.6343, 0.8674], ["Ga", 0.333, 0.8329, 0.6435], ["O", 0.8378, 0.1571, 0.6236], ["N", 0.4962, 0.4926, 0.9599], ["N", 0.5647, 0.5585, 0.7665], ["O", 0.3041, 0.2469, 0.7964], ["O", 0.4813, 0.9907, 0.7377], ["N", 0.0649, 0.1733, 0.8456], ["Ga", 0.0424, 0.1353, 0.8847], ["Er", 0.8373, 0.9811, 0.6526], ["O", 0.1675, 0.841, 0.9643], ["N", 0.4991, 0.9859, 0.9641], ["O", 0.5339, 0.7667, 0.7217], ["N", 0.3596, 0.188, 0.8508], ["O", 0.3873, 0.5072, 0.904], ["Ga", 0.7079, 0.0012, 0.8866], ["Er", 0.2814, 0.8195, 0.7583], ["O", 0.1861, 0.93, 0.7297], ["O", 0.1011, 0.8548, 0.8541], ["O", 0.3345, 0.1676, 0.9633], ["N", 0.2791, 0.9603, 0.7934], ["Er", 0.2466, 0.623, 0.8226], ["N", 0.9703, 0.6084, 0.6837], ["Ga", 0.1599, 0.0182, 0.6437], ["O", 0.6796, 0.8491, 0.9636], ["Er", 0.9537, 0.6069, 0.8733], ["O", 0.1582, 0.3172, 0.6241], ["O", 0.3546, 0.9665, 0.896], ["O", 0.8316, 0.7636, 0.7392], ["Er", 0.3713, 0.5755, 0.743], ["O", 0.0065, 0.754, 0.9086], ["Er", 0.1182, 0.6759, 0.9349], ["Ga", 0.5806, 0.1553, 0.7647], ["Ga", 0.3581, 0.809, 0.8799], ["O", 0.7683, 0.2215, 0.7479], ["O", 0.1798, 0.6091, 0.7333], ["Er", 0.296, 0.3116, 0.9335], ["O", 0.4694, 0.2275, 0.7503], ["N", 0.3051, 0.3298, 0.7313], ["O", 0.4986, 0.4985, 0.6249], ["O", 0.1517, 0.3293, 0.9634], ["Er", 0.9281, 0.3171, 0.9325], ["Er", 0.6669, 0.5347, 0.6568], ["Er", 0.3092, 0.4937, 0.6485], ["O", 0.0014, 0.1263, 0.7458], ["Er", 0.4571, 0.1117, 0.934], ["O", 0.002, 0.4935, 0.9644], ["Er", 0.5906, 0.9242, 0.8167], ["Ga", 0.4023, 0.1327, 0.8142], ["N", 0.1634, 0.8459, 0.6287], ["Ga", 0.4996, 0.1798, 0.6457], ["O", 0.8374, 0.6675, 0.9633], ["O", 0.0436, 0.6385, 0.8129], ["O", 0.6897, 0.6833, 0.912], ["O", 0.1318, 0.4385, 0.6824], ["N", 0.1845, 0.6318, 0.8864]]}, "definitions": "The barrier for holes is the channel's valence edge less the insulator's, and that for electrons is the insulator's conduction edge less the channel's. By our own rule, the glass's valence edge passes over one filled level for every 20 anions, which in oxides usually puts it 0.2 to 0.7 eV under the highest, and with nitrogen can put it further. Its conduction edge passes over up to as many empty levels that are spread over fewer than ten atoms.", "run_times": ["r²SCAN and HSE06 on the channel's crystal in our DFT code (8 atoms): 8 s on 16 vCPUs (Intel Xeon).", "melt, quench and vibrations of the glass with PET-MAD, 6 runs (115 atoms): 1,894 to 1,980 s each on 4 vCPUs (AMD EPYC).", "r²SCAN relaxation of the glass in our DFT code, 6 runs (115 atoms): 188 to 830 s each on 16 vCPUs (AMD EPYC, Intel Xeon).", "levels of the glass in our DFT code, once with HSE06 and twice with dielectric-dependent PBE0, 6 runs (115 atoms): 333 to 628 s each on 16 vCPUs (AMD EPYC, Intel Xeon).", "melt and quench of the insulator on the channel with PET-MAD, 10 runs (289 atoms): 849 to 2,243 s each on 16 vCPUs (AMD EPYC, Intel Xeon).", "r²SCAN relaxation of the stack in our DFT code, 10 runs (385 atoms): 232 to 567 s each on 16 vCPUs (AMD EPYC, Intel Xeon)."]}